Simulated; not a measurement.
{"formula": "Rb2AgAcBr6", "space_group": "P2_1/c", "property": "orbital make-up of the electronic states", "method": {"name": "r²SCAN+rVV10, with Löwdin's projections of the states", "program": "our DFT code", "known_error": "In our tests on 61 crystals, our DFT code and VASP agreed within 0.05 eV on a centre and 1 point on a share nine times in ten, but another choice of orbitals often changes a share by 10 to 60% of itself, and typically moves a centre by 0.1 eV, or by 0.3 for an early metal's d and 0.7 for a metal's p."}, "notes": ["Our DFT code projects the states on free atoms' orbitals, made orthogonal by Löwdin's method, and our own script averages over energy, so counts and shares are approximate.", "A shell's centre is the mean energy of the middle 80% of its filled states, over all its element's atoms, and its marks are the means around their 10% and 90% points. Its count includes its share of the bonds, so a formally empty shell has one too.", "Energies are from the valence-band top, and states are counted down to −12 eV, or −17 for Rb 4p, Ac 6d and Br 4p. A shell may have gaps between its marks, so its centre is a mean and needn't be a level. Weight in a distant band can pull a mark far out, and the centre too.", "The shares of the highest filled and the lowest empty state are means over any states that are degenerate with them. Those within 0.3 eV can differ, since a flatter band nearby can outweigh that state.", "The d shell of Ac is wide enough to take in part of the neighbours' states, so its weight in the filled states can be too high.", "The f shell of Ac is empty in the free atom, so its count is mixed in from other states, and its weight in the filled states depends much on the projection.", "These states are calculated without spin–orbit coupling, which would split Br 4p and Rb 4p.", "The remaining notes are on the crystal's structure and ground state.", "r²SCAN+rVV10 puts Cu's and Ag's filled d levels too high, so such a compound's gap is typically 1 to 2 eV too narrow, and can close."], "caution": "Some of these results are doubtful; see the notes after them.", "structure": {"cell": {"a": 7.672, "b": 8.284, "c": 13.408, "beta": 123.27}, "sites": [["Rb", "4e", 0.2145, 0.0844, 0.7474], ["Ag", "2a", 0, 0, 0], ["Ac", "2d", 0.5, 0, 0.5], ["Br", "4e", 0.1277, 0.1971, 0.4491], ["Br", "4e", 0.2602, 0.6889, 0.4516], ["Br", "4e", 0.3424, 0.022, 0.2393]], "relaxed_in": "r²SCAN+rVV10", "starting_structure": "a calculated one from the Alexandria database"}, "values": {"filled_shells": {"Rb 4p": {"electrons_per_atom": 6.0, "centre_eV": -9.71, "lower_mark_eV": -9.8, "upper_mark_eV": -9.7}, "Ag 4d": {"electrons_per_atom": 9.9, "centre_eV": -1.77, "lower_mark_eV": -3.0, "upper_mark_eV": -0.3}, "Ac 6d": {"electrons_per_atom": 1.7, "centre_eV": null, "lower_mark_eV": null, "upper_mark_eV": -1.1}, "Ac 5f": {"electrons_per_atom": 0.4, "centre_eV": -1.53, "lower_mark_eV": -2.6, "upper_mark_eV": -0.6}, "Br 4p": {"electrons_per_atom": 5.5, "centre_eV": -1.78, "lower_mark_eV": -2.9, "upper_mark_eV": -0.9}}, "shares_within_0.3_eV_of_the_valence_band_top_percent": {"Br 4p": 52, "Ag 4d": 42, "Ac 6d": 2, "Ac 5f": 1, "the rest": 3}, "shares_within_0.3_eV_of_the_conduction_band_bottom_percent": {"Ac 6d": 26, "Br 4p": 5, "Ac 5f": 1, "the rest": 69}, "shares_of_the_highest_filled_state_percent": {"Br 4p": 54, "Ag 4d": 41, "Ac 5f": 2, "the rest": 2}, "shares_of_the_lowest_empty_state_percent": {"Br 4p": 2, "Ac 6d": 1, "the rest": 97}}, "ground_state": {"method": "r²SCAN+rVV10", "program": "our DFT code", "energy_above_hull_meV_per_atom": 67, "magnetic_order": "none"}, "notes_on_the_results": {"notes": ["Part of Ac 6d lies far down, among the s bands, which pull its lower mark down to −14.0 eV, and can pull its centre too, which comes out at −4.00 eV, so neither is given as a value.", "The highest energy at which Rb 4p holds most of the states is −9.64 eV, and the next band begins 6.10 eV above that.", "The rest of the states lies in shells that aren't named, such as most elements' outer s, or in no orbital, as between the atoms. At the conduction-band bottom it is so large that the named shells are a poor description. Most metals' empty p shells aren't projected on, so their neighbours' counts and shares take in part of that weight."]}, "run_times": {"this_property": ["Our DFT code, r²SCAN+rVV10 single point with density of states (20 atoms, 36 k-points, 280-point k-mesh for the density of states): 1.9 min on 16 vCPUs (Intel Xeon)."]}}